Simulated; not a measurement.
{"formula": "Li4RhO4", "space_group": "P-1", "property": "magnetic ground state among collinear orders", "method": {"name": "r²SCAN", "program": "dft", "known_error": "On insulators without a U in our tests, it told rightly whether a magnet has a net moment or is an antiferromagnet in 124 of 135, missed measured ordered moments by 0.4 μB on average, and gave an order to 9 of 22 that really have none. Its competing phases and elements may have used any of our builds. Put on one zero, their energies agreed within 0.13 meV per atom in nine of ten, but about one magnetic run in fifty ended in another state."}, "notes": ["The moments are spins alone, and a site's is that within a sphere whose radius is about 0.4 of its atom's shortest bond. That holds only a third to three quarters of a 4d or 5d ion's spin.", "A label such as O1 counts that element's sites, in the structure's order."], "caution": "Some of these results are doubtful; see the notes after them.", "structure": {"cell": {"a": 3.068, "b": 5.012, "c": 6.201, "alpha": 80.95, "beta": 75.92, "gamma": 89.22}, "sites": [["Li", "2i", 0.3115, 0.9038, 0.3838], ["Li", "2i", 0.3972, 0.3684, 0.1925], ["Rh", "1a", 0, 0, 0], ["O", "2i", 0.1483, 0.8575, 0.7047], ["O", "2i", 0.441, 0.7528, 0.1099]], "relaxed_in": "r²SCAN", "starting_structure": "a calculated one from the Alexandria database"}, "values": {"magnetic_order": "ferromagnetic", "kind_of_order_is_decided_in_this_method": false, "net_moment_μB_per_formula_unit": 1.0, "magnetisation_T": 0.13, "site_moments_μB": {"Rh": 0.55, "O1": 0.07, "O2": 0.08}, "list_of_orders": [{"order": "parallel spins", "energy_meV_per_magnetic_atom": 0}, {"order": "spins opposed in none of the Rh–Rh pairs at 3.07 Å, all at 5.01 Å, all at 5.84 Å and none at 6.21 Å", "energy_meV_per_magnetic_atom": 0.1}, {"order": "spins opposed in none of the Rh–Rh pairs at 3.07 Å, none at 5.01 Å, none at 5.84 Å and all at 6.21 Å", "energy_meV_per_magnetic_atom": 0.4}, {"order": "spins opposed in half of the Rh–Rh pairs at 3.07 Å, half at 5.01 Å, none at 5.84 Å and 1/4 at 6.21 Å", "energy_meV_per_magnetic_atom": 5.9}, {"order": "spins opposed in all of the Rh–Rh pairs at 3.07 Å, none at 5.01 Å, all at 5.84 Å and half at 6.21 Å", "energy_meV_per_magnetic_atom": 15.8}]}, "ground_state": {"method": "r²SCAN", "program": "dft", "energy_above_hull_meV_per_atom": 0}, "notes_on_the_results": {"notes": ["By their coarse meshes of k-points, the list's energies can be several meV off.", "The crystal's relaxation began in space group C2/m with 9 atoms in the primitive cell, and didn't keep that symmetry.", "The magnetic order is undecided, since the lowest states are too close to rank with confidence. One of them has opposed spins and no net moment, and the values are for another.", "This is the lowest state found from 25 collinear starts. The list's distances and energies, per Rh, are from rougher runs with fewer k-points, on one structure close to the final one. The list leaves out further states, from +6.1 up.", "Parallel spins gain 216 meV per Rh by a distortion that changes the crystal's symmetry, to which an opposed order led.", "Without a U, the gap in r²SCAN of a compound with moments on an open d shell can be several times too narrow.", "The ground state leaves out spin–orbit coupling, which is strong on Rh, and can change or remove the moments, and with them the order and any gap."]}}